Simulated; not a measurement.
{"series": "Binding of F⁻, to give M(II) with 1 × fluoride, at a net charge of +1", "what_changes": "the element M", "about": "These values are gathered from the members' own records, and the series may have further members that aren't given here. A pair of members is compared in the methods that have both. The methods disagree on it if two put it in opposite orders, each by more than any stated margin, and it's otherwise too close to tell if one is within that margin. Signs are counted likewise. A percentage is null where the mean size is within the margin. Agreement between methods doesn't show that they're right.", "quantities": [{"quantity": "log₁₀ K of binding, with 12 outer waters", "methods_and_checks": ["Single points in def2-TZVPD and SMD water, with any CCSD(T) in a local approximation (DLPNO) and near its basis limit, on B3LYP-D4's structures and vibrations of the lowest forms that a learned potential proposed, at 25 °C. Any CCSD(T) has ωB97M-V's outer waters. All methods share their arrangements, which scatter by about 6 kJ/mol a solute, so small differences between members may be chance. Against 553 binding constants that were measured, or follow from measured constants, ωB97M-V's values with 12 outer waters were 2.5 powers of ten off on average (50% of their mean size), with a mean error of +1.8. The other methods' average misses were: PBE0-D3(BJ) 3.3, r²SCAN-D4 2.9, CCSD(T) 2.5 (on 131). Between like-charged cases that differ only in the ion or the ligand, the 2741 changes were off by 67% of their measured mean size, and 92% of the 1754 of a power of ten or more had the right sign. Within one oxidation state, the 2708 changes were off by 67% of their measured mean size, and 92% of the 1736 of a power of ten or more had the right sign. The check of ωB97M-V, whose marks were 2 powers of ten, 50% and 85%, was missed."], "members": [{"member": "Mg", "note": "[Mg(H₂O)₆]²⁺ + F⁻ ⇌ [MgF(H₂O)₅]⁺ + H₂O.", "ωB97M-V": 3.6, "PBE0-D3(BJ)": 2.9, "r²SCAN-D4": 3.5}, {"member": "Ca", "note": "[Ca(H₂O)₈]²⁺ + F⁻ ⇌ [CaF(H₂O)₇]⁺ + H₂O.", "ωB97M-V": 3.2, "PBE0-D3(BJ)": 3.2, "r²SCAN-D4": 3.7}, {"member": "Mn", "note": "[Mn(H₂O)₆]²⁺ + F⁻ ⇌ [MnF(H₂O)₅]⁺ + H₂O.", "ωB97M-V": 2.0, "PBE0-D3(BJ)": 1.8, "r²SCAN-D4": 2.2}, {"member": "Fe", "note": "[Fe(H₂O)₆]²⁺ + F⁻ ⇌ [FeF(H₂O)₅]⁺ + H₂O.", "ωB97M-V": 4.2, "PBE0-D3(BJ)": 3.7, "r²SCAN-D4": 4.5}, {"member": "Co", "note": "[Co(H₂O)₆]²⁺ + F⁻ ⇌ [CoF(H₂O)₅]⁺ + H₂O.", "ωB97M-V": 3.7, "PBE0-D3(BJ)": 3.1, "r²SCAN-D4": 3.9}, {"member": "Ni", "note": "[Ni(H₂O)₆]²⁺ + F⁻ ⇌ [NiF(H₂O)₅]⁺ + H₂O.", "ωB97M-V": 3.8, "PBE0-D3(BJ)": 3.5, "r²SCAN-D4": 3.5}, {"member": "Cu", "note": "[Cu(H₂O)₆]²⁺ + F⁻ ⇌ [CuF(H₂O)₅]⁺ + H₂O.", "ωB97M-V": 2.8, "PBE0-D3(BJ)": 2.6, "r²SCAN-D4": 2.8}, {"member": "Zn", "note": "[Zn(H₂O)₆]²⁺ + F⁻ ⇌ [ZnF(H₂O)₅]⁺ + H₂O.", "ωB97M-V": 2.6, "PBE0-D3(BJ)": 2.1, "r²SCAN-D4": 2.5, "CCSD(T)": 4.2}, {"member": "Ge", "note": "[Ge(H₂O)₄]²⁺ + F⁻ ⇌ [GeF(H₂O)₂]⁺ + 2 H₂O.", "ωB97M-V": 8.8, "PBE0-D3(BJ)": 8.9, "r²SCAN-D4": 8.7}, {"member": "Sr", "note": "[Sr(H₂O)₉]²⁺ + F⁻ ⇌ [SrF(H₂O)₇]⁺ + 2 H₂O.", "ωB97M-V": 3.0, "PBE0-D3(BJ)": 4.8, "r²SCAN-D4": 3.9}, {"member": "Cd", "note": "[Cd(H₂O)₇]²⁺ + F⁻ ⇌ [CdF(H₂O)₅]⁺ + 2 H₂O.", "ωB97M-V": 1.4, "PBE0-D3(BJ)": 3.6, "r²SCAN-D4": 2.3, "CCSD(T)": 3.8}, {"member": "Sn", "note": "[Sn(H₂O)₅]²⁺ + F⁻ ⇌ [SnF(H₂O)₃]⁺ + 2 H₂O.", "ωB97M-V": 6.8, "PBE0-D3(BJ)": 7.2, "r²SCAN-D4": 6.6, "CCSD(T)": 9.5}, {"member": "Ba", "note": "[Ba(H₂O)₉]²⁺ + F⁻ ⇌ [BaF(H₂O)₇]⁺ + 2 H₂O.", "ωB97M-V": 2.0, "PBE0-D3(BJ)": 4.0, "r²SCAN-D4": 3.2}, {"member": "Pb", "note": "[Pb(H₂O)₆]²⁺ + F⁻ ⇌ [PbF(H₂O)₃]⁺ + 3 H₂O.", "ωB97M-V": 1.5, "PBE0-D3(BJ)": 1.9, "r²SCAN-D4": 1.6}], "agreement": {"margin": 0.5, "all methods": {"on_each_member's_sign": {"agree": 14, "disagree": 0}, "on_each_pair's_order": {"agree": 49, "disagree": 13, "too_close_to_tell": 29}}, "PBE0-D3(BJ) against ωB97M-V": {"on_each_member's_sign": {"agree": 14, "disagree": 0}, "on_each_pair's_order": {"agree": 49, "disagree": 13, "too_close_to_tell": 29}, "mean_difference": 0.279, "mean_absolute_difference_as_percent_of_the_mean_size": 20.0, "mean_absolute_difference_in_changes_between_members_as_percent_of_their_mean_size": 50.2}, "r²SCAN-D4 against ωB97M-V": {"on_each_member's_sign": {"agree": 14, "disagree": 0}, "on_each_pair's_order": {"agree": 62, "disagree": 1, "too_close_to_tell": 28}, "mean_difference": 0.25, "mean_absolute_difference_as_percent_of_the_mean_size": 10.3, "mean_absolute_difference_in_changes_between_members_as_percent_of_their_mean_size": 24.4}, "CCSD(T) against ωB97M-V": {"on_each_member's_sign": {"agree": 3, "disagree": 0}, "on_each_pair's_order": {"agree": 2, "disagree": 0, "too_close_to_tell": 1}, "mean_difference": 2.23, "mean_absolute_difference_as_percent_of_the_mean_size": 62.0, "mean_absolute_difference_in_changes_between_members_as_percent_of_their_mean_size": 20.4}}}, {"quantity": "log₁₀ K of binding, with no outer waters", "methods_and_checks": ["Single points in def2-TZVPD and SMD water, with any CCSD(T) in a local approximation (DLPNO) and near its basis limit, on B3LYP-D4's structures and vibrations of the lowest forms that a learned potential proposed, at 25 °C. Each species' form was chosen by ωB97M-V, allowing for outer waters, and so needn't be its lowest without them, or in another method. Against 553 binding constants that were measured, or follow from measured constants, ωB97M-V's values with no outer waters were 9.3 powers of ten off on average (185% of their mean size), with a mean error of +9.3. The other methods' average misses were: PBE0-D3(BJ) 10.0, r²SCAN-D4 10.1, LC-ωPBE-D3(BJ) 10.4, CCSD(T) 9.1 (on 188). Between like-charged cases that differ only in the ion or the ligand, the 2741 changes were off by 121% of their measured mean size, and 93% of the 1754 of a power of ten or more had the right sign. Within one oxidation state, the 2708 changes were off by 120% of their measured mean size, and 93% of the 1736 of a power of ten or more had the right sign. The check of ωB97M-V, whose marks were 2 powers of ten, 50% and 85%, was missed."]}, {"quantity": "the product's shortest bond from the centre to that ligand, in Å", "methods_and_checks": ["B3LYP-D4 in C-PCM water, with no outer waters. Each species' form was chosen by ωB97M-V, allowing for outer waters, and so needn't be its lowest without them, or in another method."], "members": [{"member": "Mg", "note": "In [MgF(H₂O)₅]⁺.", "B3LYP-D4": 1.891}, {"member": "Ca", "note": "In [CaF(H₂O)₇]⁺.", "B3LYP-D4": 2.408}, {"member": "Mn", "note": "In [MnF(H₂O)₅]⁺.", "B3LYP-D4": 1.987}, {"member": "Fe", "note": "In [FeF(H₂O)₅]⁺.", "B3LYP-D4": 1.92}, {"member": "Co", "note": "In [CoF(H₂O)₅]⁺.", "B3LYP-D4": 1.948}, {"member": "Ni", "note": "In [NiF(H₂O)₅]⁺.", "B3LYP-D4": 1.946}, {"member": "Cu", "note": "In [CuF(H₂O)₅]⁺.", "B3LYP-D4": 1.868}, {"member": "Zn", "note": "In [ZnF(H₂O)₅]⁺.", "B3LYP-D4": 1.933}, {"member": "Ge", "note": "In [GeF(H₂O)₂]⁺.", "B3LYP-D4": 1.813}, {"member": "Sr", "note": "In [SrF(H₂O)₇]⁺.", "B3LYP-D4": 2.393}, {"member": "Cd", "note": "In [CdF(H₂O)₅]⁺.", "B3LYP-D4": 2.137}, {"member": "Sn", "note": "In [SnF(H₂O)₃]⁺.", "B3LYP-D4": 2.04}, {"member": "Ba", "note": "In [BaF(H₂O)₇]⁺.", "B3LYP-D4": 2.491}, {"member": "Pb", "note": "In [PbF(H₂O)₃]⁺.", "B3LYP-D4": 2.193}]}]}